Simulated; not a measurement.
{"formula": "Ti6ZnAl2", "space_group": "C2/m", "property": "magnetic ground state among collinear orders", "method": {"name": "r²SCAN", "program": "dft", "known_error": "On metals with no moment on V to Ni or in an f shell in our tests, it told rightly whether a magnet has a net moment or is an antiferromagnet in 4 of 7, gave moments to 7 of 18 that have no magnetic order, and made weak magnets' moments several times too large. Its competing phases and elements may have used any of our builds. Put on one zero, their energies agreed within 0.13 meV per atom in nine of ten, but about one magnetic run in fifty ended in another state."}, "notes": ["The moments are spins alone, and a site's is that within a sphere whose radius is about 0.4 of its atom's shortest bond.", "A label such as Ti1 counts that element's sites, in the structure's order."], "caution": "Some of these results are doubtful; see the notes after them.", "values": {"magnetic_order": "antiferromagnetic", "kind_of_order_is_decided_in_this_method": true, "net_moment_μB_per_formula_unit": 0.0, "site_moments_μB": {"Ti1": [0.49, -0.49], "Ti2": [0.12, -0.12], "Ti3": [0.1, -0.1]}, "list_of_orders": [{"order": "the ground state's order (spins opposed in half of the Ti1–Ti1 pairs at 2.90 Å, half at 6.71 Å, all at 6.75 Å and 2/3 at 7.16 Å)", "energy_meV_per_magnetic_atom": -6.1}, {"order": "spins opposed in half of the Ti1–Ti1 pairs at 2.90 Å, half at 6.71 Å, none at 6.75 Å and all at 7.16 Å", "energy_meV_per_magnetic_atom": -6.1}, {"order": "spins opposed in half of the Ti1–Ti1 pairs at 2.90 Å, half at 6.71 Å, all at 6.75 Å and 1/3 at 7.16 Å", "energy_meV_per_magnetic_atom": -4.4}, {"order": "spins opposed in half of the Ti1–Ti1 pairs at 2.90 Å, half at 6.71 Å, none at 6.75 Å and none at 7.16 Å", "energy_meV_per_magnetic_atom": -4.3}, {"order": "no moments", "energy_meV_per_magnetic_atom": 0}]}, "structure": {"cell": {"a": 13.857, "b": 3.088, "c": 7.152, "beta": 104.37}, "sites": [["Ti", "4i", 0.2204, 0, 0.3248], ["Ti", "4i", 0.3366, 0, 0.0111], ["Ti", "4i", 0.4463, 0, 0.6855], ["Zn", "2a", 0, 0, 0], ["Al", "4i", 0.1095, 0, 0.6422]], "relaxed_in": "r²SCAN", "starting_structure": "a calculated one from the Alexandria database"}, "ground_state": {"method": "r²SCAN", "program": "dft", "energy_above_hull_meV_per_atom": 62}, "notes_on_the_results": {"notes": ["By their coarse meshes of k-points, the list's energies can be several meV off.", "Spins are opposed in half of the Ti1–Ti1 pairs at 2.88 Å and in all at 3.09 Å. The spins form alternating (111) layers, 2.7 Å apart. Only some starts reach its moments, and DFT often gives such a metal moments that the real one lacks, so this one's may not be real.", "This is the lowest state found from 20 collinear starts. The list's distances and energies, per magnetic atom, are from rougher runs with fewer k-points, on the structure relaxed from parallel spins. With the two compared states relaxed and with the full k-points, this state lies 8.1 meV per magnetic atom below the state without moments. The atoms that count as magnetic here are 1/3 of the Ti."]}}